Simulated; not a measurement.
{"title": "Si₂Cl₆(g) → SiCl₃* + SiCl₃*, at two bonded surface atoms (bare Ge and bare Ge) on otherwise H-covered Ge(110)", "sort": "dissociative adsorption", "process": "epitaxy on Ge from the vapour, or its doping, pretreatment or contamination", "equation": "Si₂Cl₆(g) → SiCl₃* + SiCl₃*", "surface": "H-covered Ge(110): unreconstructed. Each dangling bond bears H, except at the reacting site. The site is two bonded surface atoms (Ge and Ge), which are bare. What it costs to uncover a site isn't counted. In the equation, * marks a group on the surface.", "molecules": ["hexachlorodisilane"], "series": [{"series": "dissociative adsorption, as the reaction changes (crystal: Ge; face: (110); cover of the other sites: H; at two bonded surface atoms (bare Ge and bare Ge))", "what_changes": "the reaction", "here": "Si₂Cl₆(g) → SiCl₃* + SiCl₃*"}, {"series": "dissociative adsorption, as the crystal changes (reaction: Si₂Cl₆(g) → SiCl₃* + SiCl₃*; face: (110); cover of the other sites: H; site: two bonded surface atoms)", "what_changes": "the crystal", "here": "Ge, at two bonded surface atoms (bare Ge and bare Ge)"}, {"series": "dissociative adsorption, as the face changes (reaction: Si₂Cl₆(g) → SiCl₃* + SiCl₃*; crystal: Ge; cover of the other sites: H)", "what_changes": "the face", "here": "(110), at two bonded surface atoms (bare Ge and bare Ge)"}], "method": {"slab": "The slab has 5 atomic layers, and was built at the bulk's r²SCAN+rVV10 lattice constants. Its lowest layer is held, as is the underside's ending of H. The top's reconstruction and cover were chosen, and weren't tested against others. For this record DFT relaxed all but the 24 held atoms of the slab's 82 (Ge₆₀H₂₂), in a periodic cell of 12.00 by 11.31 Å at 90° (1.36 nm²) that is 27.5 Å high.", "dft": "Plane-wave PAW DFT in our DFT code, with a cutoff of 510 eV (around which the plane waves fade out), a 2×2 mesh of k-points shifted from Γ by 0.5 and 0.5 of a step, Gaussian smearing of 0.02 eV and a dipole correction. Each gas is one molecule in a box, at the same cutoff. Structures were converged on r²SCAN+rVV10's own forces, to 0.03 eV/Å unless a doubt says otherwise, by our optimiser, in which a learned potential only chooses the next point. Each energy is then a single point with a search for lower electronic states, magnetic ones included. The values in HSE06-D3(BJ), rev-vdW-DF2 and RPBE are such single points on r²SCAN+rVV10's structures, and not those methods' own minima or saddles. RPBE has no dispersion term, so can put a state that dispersion binds, as it does a large adsorbed molecule, far too high.", "search": "Paths were searched with the potential PET-MAD (PET-MAD-S 1.6, learned from r²SCAN without spin), with D3(BJ) added. From 2 choices of reacting atoms it relaxed 290 poses with the bonds half made, tried to climb from 8 of them to saddles, and drove the bonds from 30 other starts, and found 10 paths, repeats included. 2 of the lowest paths were then tried in DFT. A path, or another reaction altogether, may exist.", "zero_point_terms": "They are harmonic, from the vibrations of 16 atoms at and around the reacting bonds, with all the others held. Each is for r²SCAN+rVV10's own states, and needn't suit a method whose value is between others.", "warnings": "The optimiser's points go through the program's interface for dynamics, which can warn of a trajectory's energy whenever the search jumps to an unrelated structure. A real change of electronic state at a given structure shows against its single point, and is then listed as a doubt."}, "known_errors": ["This sort of step missed our check against measurements. Against 3 measured activation energies of hydrides' and HCl's sticking on Si(001) and Ge(001), with zero-point terms added and the lowest of our mechanisms for each, r²SCAN+rVV10 was off by 0.33 eV on average (98% of their mean size), and too low in each. On the same structures the error was 0.26 eV (77%) in HSE06-D3(BJ), 0.21 eV (62%) in rev-vdW-DF2, 0.19 eV (57%) in RPBE. An apparent activation energy of sticking is only a rough measure of the saddle's energy from the gas.", "In 94 random steps of this kind, a second search with two to four times the tries found a path more than 0.1 eV lower, or one with no barrier, in 6, where barriers averaged 1.0 eV. Six slower ones hadn't ended, and neither search can find a mechanism that wasn't among its routes.", "On our structures, mostly of non-metals, VASP's single points repeated 133 of r²SCAN+rVV10's barriers to 0.008 eV on average (1% of their mean size), and 159 reaction energies to 0.012 eV (1%). A finer k-mesh moved such values by under 0.01 eV on average (under 1%), and by 0.17 eV at most.", "Energies are electronic ones, extrapolated to no smearing, with no zero-point, thermal or entropy terms and no spin–orbit coupling. They hold for this slab and coverage, and the slab's size wasn't varied for this case."], "reacting_bonds": {"where_the_product's_search_began": "SiCl₃ goes to a surface Ge atom and SiCl₃ to the other", "bonds_to_form": ["Si83–Ge4", "Si84–Ge8"], "bonds_to_break": ["Si83–Si84"]}, "outcome": "No path for this step was found, so the barrier is unknown. One search ended thus: “It reacted in another way first.” The product is the lowest that a separate search with the potential found, relaxed by DFT.", "values": [{"quantity": "barrier", "definition": "No path was found.", "eV": null}, {"quantity": "adsorption energy", "definition": "The energy of the adsorbed complex less that of the reactants apart. It's negative where the gas binds, before it reacts. Only places near the reacting sites were searched.", "eV": {"r²SCAN+rVV10": -0.44, "HSE06-D3(BJ)": -0.67, "rev-vdW-DF2": -0.41, "RPBE": 0.34}, "agreement": "The slab's 3 methods with dispersion agree on the sign, and span 0.26 eV, or 59% of r²SCAN+rVV10's value. RPBE, without dispersion, has the opposite sign to r²SCAN+rVV10.", "zero_point_term_to_add_eV": {"r²SCAN+rVV10": 0.01}}, {"quantity": "reaction energy", "definition": "The energy of the surface after the step less that of the reactants apart. It's negative where the step releases energy.", "eV": {"r²SCAN+rVV10": -1.51, "HSE06-D3(BJ)": -1.83, "rev-vdW-DF2": -1.15, "RPBE": 0.42}, "agreement": "The slab's 3 methods with dispersion agree on the sign, and span 0.68 eV, or 45% of r²SCAN+rVV10's value. RPBE, without dispersion, has the opposite sign to r²SCAN+rVV10.", "zero_point_term_to_add_eV": {"r²SCAN+rVV10": 0.04}}], "states": {"about": "All of these are r²SCAN+rVV10's, unless a key names another method. An atom's number is its place in the cell, and a bonded neighbour is any atom within about 1.3 times the sum of the covalent radii, which at a saddle can be a mere contact. Energies count from the surface before the step, with any arriving gas far away. Stiff vibrations are the harmonic ones above 1300 cm⁻¹, of the atoms around the reacting bonds alone. Bader's charges are left out where their basins were doubtful, and on a slab with covalent bonds between like atoms, where their signs can mislead. Löwdin's are on another scale, and are too positive by the electrons that their orbitals miss, as their mean shows. A slab's gap and edges are those of the whole thin slab at its k-points, surface states and underside included, so they aren't the material's own. Those points omit Γ, so they can overstate even the slab's gap, and serve only to compare states. Where a molecule has no bound empty level, its LUMO is a state of its box. The dipole is the whole cell's, and is positive where its positive end is on top.", "in_order": [{"state": "the surface before the step", "is": "a minimum", "stiff_vibrations_per_cm": [2015, 2043], "bonded_neighbours_Å": {"Ge4": "Ge8 2.43, Ge7 2.43, Ge16 2.43", "Ge8": "Ge4 2.43, Ge5 2.50, Ge20 2.57"}, "loewdin_charges_e": {"Ge4": 0.18, "Ge8": -0.08, "mean of all atoms": 0.03}, "gap_eV": {"r²SCAN+rVV10": 0.98, "HSE06-D3(BJ)": 1.33}, "band_edges_from_the_vacuum_eV": {"r²SCAN+rVV10": {"highest_filled": -5.0, "lowest_empty": -4.02}, "HSE06-D3(BJ)": {"highest_filled": -5.14, "lowest_empty": -3.81}}, "dipole_e_Å": -0.06}, {"state": "the arriving gas", "is": "a molecule of Si₂Cl₆", "lengths_Å": {"Si83–Si84": 2.33}, "bonded_neighbours_Å": {"Si83": "Cl88 2.03, Cl90 2.03, Cl89 2.03, Si84 2.33", "Si84": "Cl85 2.03, Cl86 2.03, Cl87 2.03, Si83 2.33"}, "loewdin_charges_e": {"Si83": 0.91, "Si84": 0.91, "mean of all atoms": 0.08}, "homo_lumo_gap_eV": {"r²SCAN+rVV10": 6.07, "HSE06-D3(BJ)": 6.81}}, {"state": "the adsorbed complex", "is": "a minimum off the path, the lowest that was found with the gas whole, which may lie at another site", "energy_eV": -0.44, "lengths_Å": {"Si83–Si84": 2.34, "Cl85–Ge8": 3.25, "Cl85–H80": 2.99}, "stiff_vibrations_per_cm": [2008, 2044], "bonded_neighbours_Å": {"Ge8": "Ge4 2.43, Ge5 2.44, Ge20 2.44", "H80": "Ge10 1.54", "Si83": "Cl89 2.03, Cl88 2.03, Cl90 2.03, Si84 2.34", "Si84": "Cl87 2.03, Cl86 2.03, Cl85 2.05, Si83 2.34", "Cl85": "Si84 2.05"}, "loewdin_charges_e": {"Ge8": 0.18, "H80": -0.03, "Si83": 0.91, "Si84": 0.89, "Cl85": -0.18, "mean of all atoms": 0.03}, "gap_eV": {"r²SCAN+rVV10": 1.09, "HSE06-D3(BJ)": 1.43}, "dipole_e_Å": 0.09}, {"state": "the surface after the step", "is": "a minimum", "energy_eV": -1.51, "lengths_Å": {"Si83–Ge4": 2.47, "Si84–Ge8": 2.47, "Si83–Si84": 4.37}, "stiff_vibrations_per_cm": [2065, 2066], "bonded_neighbours_Å": {"Ge4": "Ge7 2.46, Ge16 2.49, Ge8 2.50, Si83 2.47", "Ge8": "Ge5 2.46, Ge20 2.49, Ge4 2.50, Si84 2.47", "Si83": "Cl89 2.05, Cl90 2.05, Cl88 2.06, Ge4 2.47", "Si84": "Cl86 2.05, Cl87 2.05, Cl85 2.06, Ge8 2.47"}, "loewdin_charges_e": {"Ge4": -0.04, "Ge8": -0.04, "Si83": 0.91, "Si84": 0.91, "mean of all atoms": 0.03}, "gap_eV": {"r²SCAN+rVV10": 1.99, "HSE06-D3(BJ)": 2.36}, "band_edges_from_the_vacuum_eV": {"r²SCAN+rVV10": {"highest_filled": -5.44, "lowest_empty": -3.45}, "HSE06-D3(BJ)": {"highest_filled": -5.64, "lowest_empty": -3.28}}, "dipole_e_Å": -0.35}]}, "structures": {"about": "Positions in Å of the reacting groups and the atoms that hold them, with the vacuum along +z. The slab is periodic in its plane, so two bonded atoms may be printed a cell apart. The minima and saddles are r²SCAN+rVV10's.", "the surface before the step": "Ge4 2.23 4.63 14.85; Ge5 5.94 4.33 15.20; Ge7 0.05 5.66 15.14; Ge8 4.10 5.95 15.66; Ge16 2.03 2.82 13.22; Ge20 3.94 6.99 13.31", "the surface after the step": "Ge4 2.01 4.19 15.37; Ge5 6.01 4.29 15.24; Ge7 -0.01 5.61 15.24; Ge8 4.00 5.71 15.37; Ge16 2.02 2.81 13.30; Ge20 3.98 7.09 13.30; Si83 1.96 3.03 17.55; Si84 4.04 6.87 17.55; Cl85 4.18 8.90 17.86; Cl86 2.28 6.46 18.52; Cl87 5.67 6.14 18.57; Cl88 1.82 1.00 17.86; Cl89 3.71 3.44 18.52; Cl90 0.33 3.76 18.57"}, "run_times": ["relaxations with the learned potential PET-MAD and D3(BJ) (82 atoms): 18 s on 8 vCPUs (Intel Xeon).", "search for the step's paths with the learned potential PET-MAD and D3(BJ), 2 runs (90 atoms): 3,240 to 3,663 s each on 16 vCPUs (AMD EPYC).", "r²SCAN+rVV10 relaxation in our DFT code, with the learned potential PET-MAD choosing the steps, 7 runs (82 to 90 atoms): 72 to 310 s each on 16 vCPUs (AMD EPYC, Intel Xeon).", "r²SCAN+rVV10 single point in our DFT code, with a search for lower electronic states, 7 runs (82 to 90 atoms): 140 to 366 s each on 16 vCPUs (AMD EPYC, AMD EPYC 9755, Intel Xeon).", "r²SCAN+rVV10 relaxation of a molecule in our DFT code, with the learned potential PET-MAD choosing the steps (8 atoms): 15 s on 8 vCPUs (AMD EPYC).", "r²SCAN+rVV10 single point of a molecule in our DFT code, with a search for lower electronic states (8 atoms): 18 s on 8 vCPUs (AMD EPYC).", "r²SCAN+rVV10 search for saddles and their ends in our DFT code, with the learned potential PET-MAD choosing the steps, 2 runs (90 atoms): 4,627 to 6,909 s each on 16 vCPUs (AMD EPYC, Intel Xeon).", "search for the lowest product with the learned potential PET-MAD and D3(BJ) (90 atoms): 218 s on 16 vCPUs (AMD EPYC).", "rev-vdW-DF2 single point of a molecule in our DFT code, with a search for lower electronic states (8 atoms): 18 s on 8 vCPUs (AMD EPYC).", "RPBE single point of a molecule in our DFT code, with a search for lower electronic states (8 atoms): 8 s on 8 vCPUs (AMD EPYC).", "HSE06-D3(BJ) single point of a molecule in our DFT code, with a search for lower electronic states (8 atoms): 22 s on 8 vCPUs (AMD EPYC).", "rev-vdW-DF2 single point in our DFT code, with a search for lower electronic states, 4 runs (82 to 90 atoms): 97 to 182 s each on 16 vCPUs (AMD EPYC, Intel Xeon).", "RPBE single point in our DFT code, with a search for lower electronic states, 4 runs (82 to 90 atoms): 99 to 199 s each on 16 vCPUs (AMD EPYC, AMD EPYC 9755, Intel Xeon).", "HSE06-D3(BJ) single point in our DFT code, with a search for lower electronic states (82 atoms): 23 s on one H200.", "HSE06-D3(BJ) single point in our DFT code, with a search for lower electronic states, 3 runs (90 atoms): 24 to 28 s each on one H100.", "r²SCAN+rVV10 force constants by finite differences in our DFT code, 4 runs (82 to 90 atoms): 974 to 2,123 s each on 16 vCPUs (AMD EPYC, Intel Xeon 6975P-C).", "r²SCAN+rVV10 force constants by finite differences in our DFT code (8 atoms): 120 s on 8 vCPUs (AMD EPYC)."]}